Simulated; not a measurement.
{"material": "amorphous Al₀.₆Zr₀.₄O₁.₇ on GaN", "family": "amorphous insulators on GaN and silicon carbide", "design": {"channel": "GaN", "host": "Al", "guest": "Zr", "share": 0.4, "nitrogen": 0}, "what": "one cell of amorphous Al₀.₆Zr₀.₄O₁.₇", "formula": "Al24Zr16O68", "method": "Quenched from the melt with the learned potential PET-MAD, which also gave the vibrations, and relaxed with its cell in r²SCAN (our DFT code). The gap with vibrations is from one snapshot, so its difference from the gap at rest is noisy. A gap is at Γ. It passes over one filled level for every 20 anions, and up to as many empty ones that are spread over fewer than ten atoms. The optical permittivity is from r²SCAN in VASP.", "check_against_measurements": {"summary": "Barriers for holes were compared with 18 photoemission values from three groups, mostly of simple oxides on GaN. A change of insulator within one group's values was 0.63 eV off, against 1.03 eV for predicting no change, but among the metal oxides alone it was hardly better than predicting no change. Barriers for electrons failed the same check (1.6 eV off, no better than no change), and oxynitrides, the interface's own dipole and the other properties are unchecked.", "properties": {"barrier for holes": {"bar": "missed, with an error in a change of 0.63 eV, where 0.5 was allowed and predicting no change gives 1.03", "least_change_taken_as_resolved": "0.65 eV"}}, "failed": {"barrier for electrons": "an error in a change of 1.63 eV, against a bar of 0.50 and 1.60 for predicting no change"}}, "known_limit": "Against 12 measured cases on GaN and SiC, ten of this method's conduction edges were within about 0.8 eV, as often high as low. MgO's was about 3 eV too low, and that of an oxide of Al and Ti 1.5 eV too high. So a change in the barrier for electrons between insulators was no better than predicting none.", "caveats": ["By our own rule, a cell is partly crystallised if its cations' strongest Bragg peak is over half a perfect crystal's. Glassy ones have 0.15 to 0.4 of it, and some lie between.", "The hybrid's gaps of these glasses can miss those of real films by about 2 eV either way. Silica's is 9.9 eV against a measured 8.9 (Afanas'ev and Stesmans, 2000), and MgO's barriers on GaN are 2.3 eV for holes and 0.1 for electrons, against a measured 1.2 and 2.8 (Supardan and colleagues, 2019)."], "quench_ps": 14.7, "partly_crystallised": false, "density_g_cm3": 3.747, "optical_permittivity_zz": 3.236, "gap_ev": {"r2scan": 4.556, "hse06": 5.736, "dielectric_dependent_pbe0": 6.903, "dielectric_dependent_pbe0_with_vibrations": 6.74}, "cations": {"Al": {"anions_around": 4.208, "median_bond_angstrom": 1.772}, "Zr": {"anions_around": 6.312, "median_bond_angstrom": 2.129}}, "largest_force_left_ev_angstrom": 0.035, "structure_from_learned_potential": {"lattice_angstrom": [[11.248, 0.0, 0.0], [0.0, 11.248, 0.0], [0.0, 0.0, 11.248]], "sites_fractional": [["O", 0.584, 0.688, 0.3727], ["O", 0.3092, 0.6947, 0.3853], ["O", 0.0523, 0.2415, 0.1714], ["O", 0.6404, 0.5507, 0.5847], ["O", 0.3751, 0.5218, 0.5339], ["O", 0.6732, 0.9647, 0.1519], ["Zr", 0.219, 0.8052, 0.2921], ["Zr", 0.6299, 0.8457, 0.9798], ["Al", 0.7002, 0.9014, 0.5214], ["O", 0.6841, 0.2263, 0.9333], ["Al", 0.6376, 0.1063, 0.2084], ["O", 0.404, 0.8952, 0.3245], ["O", 0.3145, 0.8318, 0.7737], ["Zr", 0.6877, 0.6542, 0.7376], ["Zr", 0.3263, 0.7963, 0.9516], ["O", 0.7658, 0.6014, 0.1818], ["Al", 0.5059, 0.5494, 0.9295], ["Zr", 0.1821, 0.0365, 0.7657], ["O", 0.7466, 0.4828, 0.3911], ["O", 0.9624, 0.8686, 0.5954], ["Al", 0.3088, 0.5278, 0.0823], ["Al", 0.2211, 0.5401, 0.5633], ["Al", 0.8017, 0.0824, 0.4173], ["O", 0.4068, 0.6122, 0.1698], ["O", 0.9386, 0.0618, 0.3366], ["O", 0.9885, 0.3495, 0.7025], ["Al", 0.4517, 0.1708, 0.7824], ["O", 0.1809, 0.2018, 0.763], ["O", 0.8486, 0.822, 0.0886], ["O", 0.75, 0.9147, 0.3753], ["Al", 0.8782, 0.4611, 0.7007], ["O", 0.561, 0.9748, 0.5456], ["O", 0.2121, 0.4479, 0.6843], ["O", 0.9841, 0.5772, 0.0233], ["Zr", 0.5661, 0.5683, 0.2083], ["O", 0.3014, 0.0743, 0.1513], ["Al", 0.0923, 0.6857, 0.0477], ["O", 0.0686, 0.8143, 0.3992], ["O", 0.473, 0.7015, 0.9466], ["Al", 0.1175, 0.5396, 0.2868], ["O", 0.6515, 0.1211, 0.3669], ["O", 0.758, 0.9675, 0.9042], ["O", 0.2354, 0.6384, 0.9925], ["Zr", 0.8094, 0.5546, 0.9986], ["Al", 0.7365, 0.3553, 0.4812], ["Al", 0.8539, 0.5474, 0.2981], ["Al", 0.3406, 0.0389, 0.3018], ["O", 0.3949, 0.1447, 0.4], ["O", 0.5198, 0.3982, 0.2099], ["O", 0.866, 0.3772, 0.0289], ["Zr", 0.9962, 0.7051, 0.5295], ["O", 0.1657, 0.6861, 0.612], ["Al", 0.444, 0.7694, 0.4138], ["Zr", 0.0473, 0.3884, 0.0795], ["O", 0.4634, 0.2689, 0.6639], ["O", 0.4671, 0.9362, 0.9714], ["O", 0.5805, 0.078, 0.7627], ["O", 0.192, 0.9412, 0.5985], ["O", 0.6059, 0.7492, 0.1325], ["O", 0.5056, 0.142, 0.1346], ["O", 0.7833, 0.3616, 0.6302], ["O", 0.7285, 0.6999, 0.9159], ["Al", 0.2636, 0.8031, 0.6272], ["Al", 0.4056, 0.0752, 0.0272], ["O", 0.8825, 0.1096, 0.063], ["O", 0.5987, 0.8148, 0.7821], ["O", 0.1187, 0.375, 0.925], ["O", 0.5408, 0.5395, 0.7786], ["O", 0.2497, 0.0071, 0.9386], ["Zr", 0.4823, 0.918, 0.7013], ["O", 0.5824, 0.3306, 0.487], ["Al", 0.1341, 0.3506, 0.7717], ["Zr", 0.0656, 0.9835, 0.4675], ["O", 0.1143, 0.5492, 0.4428], ["O", 0.2619, 0.8466, 0.117], ["Zr", 0.7442, 0.8106, 0.2286], ["O", 0.6238, 0.4952, 0.0241], ["O", 0.71, 0.7581, 0.5771], ["O", 0.8503, 0.6793, 0.3905], ["O", 0.1951, 0.9932, 0.3438], ["Zr", 0.5252, 0.159, 0.5026], ["O", 0.797, 0.5177, 0.8195], ["O", 0.9792, 0.4758, 0.2533], ["Al", 0.7077, 0.6337, 0.469], ["O", 0.4116, 0.8004, 0.5687], ["Zr", 0.4972, 0.4441, 0.6191], ["O", 0.3653, 0.0556, 0.7209], ["O", 0.1146, 0.6793, 0.2072], ["O", 0.0508, 0.9878, 0.1261], ["O", 0.0071, 0.109, 0.5935], ["O", 0.7942, 0.015, 0.5664], ["Al", 0.7152, 0.1066, 0.8353], ["Al", 0.9133, 0.0073, 0.679], ["Zr", 0.5416, 0.3095, 0.061], ["Al", 0.8963, 0.236, 0.6283], ["O", 0.703, 0.2436, 0.1629], ["Al", 0.1949, 0.9837, 0.082], ["O", 0.8336, 0.2304, 0.4715], ["O", 0.4297, 0.2008, 0.9328], ["O", 0.0693, 0.8168, 0.9697], ["O", 0.4056, 0.444, 0.9889], ["O", 0.0036, 0.9836, 0.8109], ["Zr", 0.9335, 0.9385, 0.9821], ["Al", 0.9802, 0.1105, 0.1912], ["O", 0.8371, 0.1398, 0.744], ["Al", 0.7976, 0.2387, 0.0411], ["O", 0.1985, 0.4626, 0.1725], ["O", 0.8902, 0.5988, 0.6274]]}, "structure_after_r2scan": {"lattice_angstrom": [[11.402, 0.421, 0.032], [0.421, 11.228, -0.058], [0.032, -0.058, 11.076]], "sites_fractional": [["O", 0.5901, 0.6883, 0.3745], ["O", 0.3118, 0.7317, 0.4343], ["O", 0.0538, 0.2283, 0.1691], ["O", 0.6397, 0.5606, 0.586], ["O", 0.3742, 0.5233, 0.5517], ["O", 0.6763, 0.97, 0.1477], ["Zr", 0.2344, 0.7872, 0.2832], ["Zr", 0.6286, 0.8653, 0.9848], ["Al", 0.6984, 0.9041, 0.5256], ["O", 0.6823, 0.2325, 0.9369], ["Al", 0.6435, 0.1127, 0.2106], ["O", 0.418, 0.891, 0.319], ["O", 0.3085, 0.8358, 0.7583], ["Zr", 0.6723, 0.6622, 0.7429], ["Zr", 0.2826, 0.786, 0.936], ["O", 0.7612, 0.5989, 0.18], ["Al", 0.4983, 0.5587, 0.9326], ["Zr", 0.1778, 0.023, 0.7547], ["O", 0.758, 0.4818, 0.3965], ["O", 0.9688, 0.8663, 0.5869], ["Al", 0.305, 0.5331, 0.0982], ["Al", 0.221, 0.5338, 0.5717], ["Al", 0.8017, 0.0757, 0.419], ["O", 0.3784, 0.6283, 0.2024], ["O", 0.9359, 0.0521, 0.3321], ["O", 0.9788, 0.3426, 0.6959], ["Al", 0.4478, 0.1798, 0.7869], ["O", 0.1599, 0.1881, 0.7597], ["O", 0.8634, 0.8184, 0.0953], ["O", 0.7497, 0.9122, 0.3766], ["Al", 0.8735, 0.4632, 0.6826], ["O", 0.558, 0.9826, 0.5499], ["O", 0.1937, 0.4354, 0.6803], ["O", 0.9765, 0.5695, 0.027], ["Zr", 0.5572, 0.5923, 0.2063], ["O", 0.3102, 0.0761, 0.1474], ["Al", 0.0809, 0.6718, 0.0472], ["O", 0.0788, 0.8057, 0.3895], ["O", 0.4425, 0.7046, 0.9524], ["Al", 0.1184, 0.5295, 0.2846], ["O", 0.6524, 0.1223, 0.3701], ["O", 0.7625, 0.9679, 0.9046], ["O", 0.2247, 0.6231, 0.9917], ["Zr", 0.8047, 0.553, 0.9947], ["Al", 0.7348, 0.352, 0.4764], ["Al", 0.8533, 0.543, 0.2953], ["Al", 0.3417, 0.0317, 0.3027], ["O", 0.3902, 0.1403, 0.4008], ["O", 0.5302, 0.4223, 0.2172], ["O", 0.8668, 0.3733, 0.0293], ["Zr", 0.0071, 0.7014, 0.5225], ["O", 0.1683, 0.6851, 0.6178], ["Al", 0.4588, 0.7805, 0.4242], ["Zr", 0.0482, 0.3784, 0.0797], ["O", 0.4648, 0.2753, 0.6647], ["O", 0.4759, 0.9634, 0.9648], ["O", 0.5786, 0.0835, 0.7674], ["O", 0.204, 0.9357, 0.5792], ["O", 0.6039, 0.7616, 0.1359], ["O", 0.5091, 0.1631, 0.1477], ["O", 0.7738, 0.3632, 0.6301], ["O", 0.717, 0.702, 0.9254], ["Al", 0.2806, 0.7884, 0.5976], ["Al", 0.4227, 0.0949, 0.0389], ["O", 0.8833, 0.1067, 0.0603], ["O", 0.5956, 0.8253, 0.7929], ["O", 0.1122, 0.3652, 0.9215], ["O", 0.5401, 0.5425, 0.7827], ["O", 0.2251, 0.9832, 0.9298], ["Zr", 0.4739, 0.9271, 0.7108], ["O", 0.5838, 0.333, 0.4829], ["Al", 0.1205, 0.3397, 0.7656], ["Zr", 0.0708, 0.9743, 0.4587], ["O", 0.1306, 0.5496, 0.4387], ["O", 0.2685, 0.845, 0.1124], ["Zr", 0.751, 0.8051, 0.2294], ["O", 0.6219, 0.504, 0.0217], ["O", 0.7158, 0.7607, 0.5835], ["O", 0.8485, 0.6823, 0.3779], ["O", 0.1987, 0.9805, 0.3266], ["Zr", 0.5205, 0.1631, 0.5013], ["O", 0.8042, 0.5345, 0.8066], ["O", 0.9842, 0.4712, 0.2557], ["Al", 0.7217, 0.6333, 0.4753], ["O", 0.443, 0.799, 0.5827], ["Zr", 0.5096, 0.4465, 0.621], ["O", 0.3595, 0.0699, 0.7299], ["O", 0.121, 0.6692, 0.2053], ["O", 0.0574, 0.9807, 0.1188], ["O", 0.0025, 0.0983, 0.5901], ["O", 0.7899, 0.0126, 0.5697], ["Al", 0.7127, 0.1084, 0.8354], ["Al", 0.9127, 0.002, 0.6761], ["Zr", 0.546, 0.3237, 0.0668], ["Al", 0.8907, 0.2312, 0.629], ["O", 0.7074, 0.2465, 0.1682], ["Al", 0.2035, 0.9898, 0.0853], ["O", 0.8325, 0.2231, 0.4707], ["O", 0.429, 0.2175, 0.9399], ["O", 0.0747, 0.7987, 0.9595], ["O", 0.4112, 0.4555, 0.0039], ["O", 0.0026, 0.9718, 0.8066], ["Zr", 0.9393, 0.9335, 0.9793], ["Al", 0.9798, 0.1032, 0.1885], ["O", 0.8338, 0.1393, 0.7457], ["Al", 0.7985, 0.2406, 0.0415], ["O", 0.2024, 0.4475, 0.1717], ["O", 0.8991, 0.585, 0.5919]]}, "run_times": ["r²SCAN and HSE06 on the channel's crystal in our DFT code (4 atoms): 11 s on 16 vCPUs (Intel Xeon).", "melt, quench and vibrations of the glass with PET-MAD, 6 runs (108 atoms): 985 to 3,198 s each on 4 vCPUs (AMD EPYC, Intel Xeon).", "r²SCAN relaxation of the glass in our DFT code, 6 runs (108 atoms): 69 to 282 s each on 16 vCPUs (AMD EPYC, Intel Xeon).", "levels of the glass in our DFT code, once with HSE06 and twice with dielectric-dependent PBE0, 6 runs (108 atoms): 236 to 320 s each on 16 vCPUs (AMD EPYC).", "melt and quench of the insulator on the channel with PET-MAD, 10 runs (293 atoms): 756 to 1,630 s each on 16 vCPUs (AMD EPYC, Intel Xeon).", "r²SCAN relaxation of the stack in our DFT code, 10 runs (383 atoms): 380 to 723 s each on 16 vCPUs (AMD EPYC, Intel Xeon)."]}